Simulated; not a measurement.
{"formula": "Rb2K3NpO6", "space_group": "C2/m", "property": "electric field gradients and quadrupole couplings", "method": {"name": "r²SCAN", "program": "dft", "known_error": "In our tests on 74 crystals, 83 quadrupole couplings of various elements lay typically 10% from the measured ones, and within 25% four times in five, though small ones can be far off."}, "notes": ["The gradients are for atoms at rest. Vzz is the tensor's principal value of largest size. A coupling is the size of eQVzz/h, for the isotope's tabulated quadrupole moment Q (Stone, IAEA, INDC(NDS)-0833, 2021). A site's number counts its element's sites in the structure's order. The gradients are calculated with harder PAW data than usual, which can change the gradients at elements other than Np by about a tenth.", "Spin–orbit coupling is left out, which can move the gradients at and beside Np. In our tests it moved some heavy elements' by next to nothing, and Bi's in Bi₂Se₃ by over half.", "The remaining notes are on the crystal's structure and ground state.", "Where empty 5f levels set the gap, that in r²SCAN can be far narrower than a hybrid functional's, and we haven't tested it against measurement.", "With spin–orbit coupling a gap in r²SCAN is usually too narrow, so it needn't be nearer the real one than the gap without."], "structure": {"cell": {"a": 6.753, "b": 11.579, "c": 6.363, "beta": 111.69}, "sites": [["Rb", "4g", 0, 0.1667, 0], ["K", "2c", 0, 0, 0.5], ["K", "4h", 0, 0.3373, 0.5], ["Np", "2b", 0, 0.5, 0], ["O", "4i", 0.3214, 0, 0.1934], ["O", "8j", 0.1907, 0.3762, 0.2054]], "relaxed_in": "r²SCAN", "starting_structure": "a calculated one from the Alexandria database"}, "values": {"sites": {"Rb": {"Vzz_1e21_V_per_m2": 9.54, "asymmetry": 0.13, "isotope": "87Rb", "quadrupole_coupling_size_MHz": 30.8, "highest_NQR_line_MHz": 15.4}, "K1": {"Vzz_1e21_V_per_m2": -6.45, "asymmetry": 0.74, "isotope": "39K", "quadrupole_coupling_size_MHz": 9.41, "highest_NQR_line_MHz": 5.12}, "K2": {"Vzz_1e21_V_per_m2": -3.45, "asymmetry": 0.48, "isotope": "39K", "quadrupole_coupling_size_MHz": 5.03, "highest_NQR_line_MHz": 2.61}, "Np": {"Vzz_1e21_V_per_m2": -8.49, "asymmetry": 0.62, "Vzz_axis": "at 73° to its shortest bond (to O)"}, "O1": {"Vzz_1e21_V_per_m2": 3.71, "asymmetry": 0.14, "isotope": "17O", "quadrupole_coupling_size_MHz": 2.29, "highest_NQR_line_MHz": 0.685}, "O2": {"Vzz_1e21_V_per_m2": 3.74, "asymmetry": 0.08, "isotope": "17O", "quadrupole_coupling_size_MHz": 2.32, "highest_NQR_line_MHz": 0.694}}}, "ground_state": {"method": "r²SCAN", "program": "dft", "energy_above_hull_meV_per_atom": 11, "magnetic_order": "none"}, "run_times": {"this_property": ["r²SCAN single point with electric field gradients (12 atoms, 180 k-points, 800 eV cutoff): 1.9 min on 4 vCPUs (Intel Xeon)."]}}